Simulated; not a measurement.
{"property": "core-level binding energies and their shifts (XPS)", "surface": "hydroxylated α-Al₂O₃(0001), with 15.3 bridging OH per nm²", "species": "GeH2 (germylene), adsorbed whole. Its Ge is bonded to 1 O of the surface.", "structure_from": "r²SCAN+rVV10 in our DFT code relaxed it, after a search with a learned potential. It's the lowest structure found in which the adsorbate stays whole, and its reactions, which may lead lower, weren't searched for. In that functional it lies at -1.65 eV from the clean slab and the free adsorbate.", "series": ["Core levels after adsorption of GeH2 on the metals, nitrides and oxides that meet in selective deposition, changing the surface"], "slab": "The slab was cut from the bulk crystal, with 4 Al–O₃–Al layers, of which the lowest is held. Each outer Al was replaced by three H. Its back is bare and relaxed. Here its cell has 49 Al, 84 O, 23 H and Ge in all, on 1.37 nm², which makes 0.73 of the added species per nm².", "definition": "A binding energy is the energy that takes one electron out of that atom's core shell, with the other electrons relaxed and the nuclei held, as in the main line of an X-ray photoelectron spectrum (XPS). It counts from the clean face's vacuum level, with the substrate's own lines held where they are on the clean face, as spectra are aligned in practice. A measured spectrum counts from the sample's Fermi level, and so lies several eV lower, so it's the distances between the lines here, the substrate's included, that compare with one. A shift is this line less the other, so that a positive one is a higher binding energy. Its initial-state part is the change in the depth of the shell's Kohn–Sham level without a hole, and its final-state part is the rest, which is negative where the hole is better screened. Satellites, multiplets and vibrations are left out.", "method": "Plane-wave PAW DFT in VASP 6.6.1, in r²SCAN, HSE06 and PBEsol, all on that one structure, with a cutoff of 450 eV, real-space projectors, Gaussian smearing of 0.05 eV, the Γ point, and the Coulomb kernel cut off across the vacuum. The PAW files are Al_GW, O, H and Ge_d. Each energy is the difference of two self-consistent total energies, with and without the hole (ΔSCF). The hole is spherical and has no spin, and the rest of the core is frozen. The runs have no spin. The electron leaves the slab. Our own classical correction turns the thin slab, with a hole in every cell, into a thick solid with one hole. It treats the hole as a charge in a layered dielectric (after Komsa and Pasquarello, Phys. Rev. Lett. 110, 095505, 2013), whose permittivity is the slab's own answer to a field in r²SCAN. With a hole the bands' fillings are held, with few or no empty bands, so VASP's warnings of too few bands and of their order are expected. The energy is minimised until a step gains under 3 meV, or for at most 16 steps (twice, if those still gain over 30), in PBEsol from the ground state's orbitals, and then in each other functional from the last one's. That aims at the state which grows out of the ground state, though where the hole pulls an empty level down, electrons can drift into it. Ge's 3d shell is in the valence, so a hole in its 3p shell stands in for one in 3d. Charges are Bader's, from critic2, and count the hole's own. They're only a rough guide to a shift, since a hole makes its atom's basin swell, and the border between two atoms of one element moves easily. So a species' gain of Bader electrons overstates what the hole draws from the slab, most of all where its atom is bonded to the surface. A bond here is a distance within about 0.4 Å of the sum of two covalent radii.", "scale": "The calculation gives only differences, so each functional is made to match one measured line of each element, which no shift depends on: Ge 3d5/2 at 36.85 eV in GeH4 gas (our estimate from the unresolved doublet's 36.9 eV in Perry and Jolly, 1973, on a later calibration); O 1s at 539.9 eV in H2O gas (as given by Ozaki et al., 2016); Al 2p3/2 at 72.7 eV from the Fermi level in aluminium (as given by Preobrajenski et al., 2021), with HSE06 made to match r²SCAN on AlCl3 gas instead. ", "known_errors": "Our lab check was on OH, water and small molecules on oxides, half of them on TiO₂. r²SCAN missed 14 measured shifts between two lines of one element in one sample by 0.30 eV on average, or 11% of their mean size (HSE06 by 0.31 eV and PBEsol by 0.29 eV), and by 1.1 at most, and had the right sign in 14 of the 14 of 0.2 eV or more. It missed 4 distances between lines of unlike elements by 0.34 eV on average, or 0.16% (HSE06 by 0.26 eV and PBEsol by 0.53 eV), and by 0.5 at most. That met our own marks. It had no case like this one, with such a species on this sort of substrate, so these values' errors may be larger. The scale of Al is set in a metallic crystal, and carries over to other materials less well. On such scales r²SCAN's binding energies of gases were off from measurements by -0.1 to +0.1 eV for Sn, -1.2 to -0.3 eV for Ti, -1.1 to -0.3 eV for Cr, +0.3 to +0.4 eV for Fe and +0.2 to +0.9 eV for Co (at most 0.3%), and no other element was tested. A distance between such a line and another element's has that error too, and shifts between like compounds should be surer. On the molecules by which we chose the PAW files, r²SCAN's shifts differed on average from those of all-electron PySCF, whose whole core relaxes, by 0.04 eV for Ge (1%; 5 molecules; 0.10 eV in the final-state part alone), 0.03 eV for O (2%; 8 molecules; 0.05 eV in the final-state part alone) and 0.15 eV for Al (6%; 6 molecules; 0.09 eV in the final-state part alone). In tests on a few insulators and semiconductors, a line moved by 0.03 eV on average and 0.16 at most with the holes twice as far apart, at the same coverage (21 holes, in PBEsol); by 0.03 eV on average and 0.10 at most with a thicker slab (9 holes, in PBEsol); by 0.01 eV on average and 0.08 at most with a finer k-mesh (15 holes, in PBEsol); by 0.03 eV on average and 0.13 at most with a cutoff of 600 eV and exact projectors (9 holes, in r²SCAN). Between our thin slabs of one compound, the distance of the substrate's own lines from each other varies by up to about 0.4 eV (0.7 in SrTiO₃). No shift of a surface species from a free molecule was checked against measurements, and such a one also has the error of the face's vacuum level. The lines are for this coverage, and include the field of the species in the other cells. In three PBEsol tests outside metals, a quarter of the coverage moved a line by 0.14 to 0.37 eV, or 14 to 27% of the species' change to the vacuum level. A line also depends on its structure: bonds 0.02 Å shorter moved one molecule's Hf 4f by 0.22 eV.", "substrate": {"about": "Its own lines are of a hole on one atom near the clean slab's middle, which is only 4 Å under its outermost atoms, moved by their initial-state shifts to the mean of that element's atoms there.", "binding_energy_eV": {"Al 2p3/2": {"r²SCAN": 77.52, "HSE06": 77.42, "PBEsol": 77.28}, "O 1s": {"r²SCAN": 534.24, "HSE06": 534.16, "PBEsol": 534.34}}, "standard_deviation_of_those_atoms'_levels_in_r²SCAN_eV": {"Al": 0.13, "O": 0.04}, "electronic_permittivity_in_the_slab's_middle_in_r²SCAN": 3.1, "change_of_the_vacuum_level_from_the_clean_face's_in_r²SCAN_eV": 0.6}, "lines": [{"line": "Ge 3d5/2", "atom": "Ge1", "which_is": "Ge in GeH2, bonded to 2 H, and to O of the surface", "atoms_like_it_with_itself": 1, "bond_lengths_ang": {"H": [1.59, 1.6], "surface O": [2.06]}, "height_over_the_clean_face's_outermost_heavy_atom_ang": 2.1, "binding_energy_eV": {"r²SCAN": 34.01, "HSE06": 34.08, "PBEsol": 34.03}, "shifts": [{"from": "free GeH2's Ge bonded to 2 H", "eV": {"r²SCAN": -3.53, "HSE06": -3.47, "PBEsol": -3.57}, "initial-state_part_in_r²SCAN_eV": -1.74, "final-state_part_in_r²SCAN_eV": -1.79}], "in_r²SCAN": {"bader_charge_without_and_with_the_hole_e": [0.78, 1.1], "species'_gain_of_bader_electrons_with_the_hole": 0.28, "correction_for_the_hole's_images_already_included_eV": 2.41}}, {"line": "O 1s", "atom": "O2", "which_is": "surface O bonded to H and 2 Al, and to Ge of the species", "atoms_like_it_with_itself": 1, "bond_lengths_ang": {"H": [0.99], "Al": [1.89, 2.07], "species Ge": [2.06]}, "hydrogen_bonds": ["donated to O, 2.05 Å from the H", "donated to O, 2.01 Å from the H"], "height_over_the_clean_face's_outermost_heavy_atom_ang": 0.1, "binding_energy_eV": {"r²SCAN": 536.29, "HSE06": 536.2, "PBEsol": 536.29}, "shifts": [{"from": "the substrate's own line", "eV": {"r²SCAN": 2.05, "HSE06": 2.04, "PBEsol": 1.95}, "initial-state_part_in_r²SCAN_eV": 1.82, "final-state_part_in_r²SCAN_eV": 0.23}], "in_r²SCAN": {"bader_charge_without_and_with_the_hole_e": [-1.46, -0.94], "correction_for_the_hole's_images_already_included_eV": 2.25}}], "agreement_of_the_functionals": {"shifts_whose_sign_they_agree_on": 2, "shifts_whose_sign_they_disagree_on": 0, "their_mean_span": "0.10 eV, or 4% of the shifts' mean size"}, "clean_face's_top_atoms'_binding_energies_in_r²SCAN_eV": ["O bonded to H and 2 Al, 0.0 Å deep: 535.89", "O bonded to 4 Al, 2.2 Å deep: 534.48"], "structure": {"about": "In Å, with z along the outward normal. The atoms with lines are numbered, and the rest of the species and the slab's nearest atoms follow.", "cell_ang": [[12.576, 0.0, 0.0], [-6.288, 10.891, 0.0], [0.0, 0.0, 19.0]], "atoms": ["Ge1 0.00 0.00 0.00", "O2 -0.03 0.22 -2.05", "H -1.56 0.35 0.12", "H 0.37 1.54 0.16", "H 0.71 0.87 -2.17", "H -2.49 0.02 -1.26", "Al 0.31 -1.35 -3.04", "Al -1.53 0.76 -3.37", "H 1.10 2.95 -1.25", "H -1.50 1.99 -1.24", "O -2.65 -0.22 -2.18", "O -1.74 2.21 -2.15", "O -1.07 -0.84 -4.25", "O 1.42 -0.37 -4.26", "O 1.84 -1.80 -2.18", "O 0.94 2.86 -2.19", "O -0.83 -2.42 -2.12", "O -0.32 1.88 -4.26", "O 2.75 0.67 -2.13", "H 1.95 -1.60 -1.25", "H -0.45 -2.69 -1.27", "H 3.08 0.40 -1.27", "Al -0.61 3.35 -3.00", "Al 1.21 1.26 -5.13", "Al 3.02 -0.82 -3.33"]}, "run_times": ["the ground state of a slab in VASP, in PBEsol and then r²SCAN and then HSE06, with its answer to a field (157 atoms): 1,582 s on 16 vCPUs (Intel Xeon).", "a core hole of a slab in VASP, in PBEsol and then r²SCAN and then HSE06, 2 runs (157 atoms): 960 to 970 s each on 16 vCPUs (AMD EPYC, Intel Xeon)."]}